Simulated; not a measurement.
{"formula": "AgAlTeS", "space_group": "Cc", "property": "Seebeck coefficient against doping and temperature", "of": {"carriers": "electrons"}, "method": {"name": "Boltzmann equation at a constant relaxation time, on r²SCAN's bands with spin–orbit coupling and without rVV10", "program": "The DFT code and BoltzTraP2 26.3.1", "known_error": "In our only tests with gaps over 1 eV in r²SCAN, on three oxides and TiCoSb, whose gaps reach 2.2 eV, it fell short of all 14 measured coefficients, typically by a third."}, "notes": ["BoltzTraP2 interpolated the bands from 356 k-points that symmetry leaves distinct, and misses further points near the edges by about 1 meV.", "Each mass is that of one parabolic band with as many electrons and the same conductivity or Seebeck coefficient.", "The values without an axis are for grains of all orientations side by side. In so low a symmetry the axes are the conductivity's principal ones, which are found anew at each doping and temperature.", "While one sign of carrier conducts, the coefficient depends on how the relaxation time changes with energy, and not on its length. The second set of values has scattering in proportion to the density of states, which in doped crystals missed measurements by more, nearly always falling short, and sometimes had the wrong sign.", "Doping only moves the Fermi level in the static crystal's bands, which is crude at 10²¹ per cm³. Phonon drag and polarons are left out, and whether the crystal can be so doped or so heated isn't calculated.", "The remaining notes are on the crystal's structure and ground state.", "r²SCAN+rVV10 puts Cu's and Ag's filled d levels too high, so such a compound's gap is typically 0.6 to 1.1 eV too narrow, and can close."], "caution": "Some of these results are doubtful; see the notes after them.", "values": {"net_doping_per_cm3": [1e+18, 1e+19, 1e+20, 1e+21], "seebeck_coefficient_microvolt_per_K": {"300 K": [-280, -111, -29, null], "600 K": [-370, -184, -64, null], "900 K": [-429, -239, -105, null]}, "seebeck_coefficient_with_scattering_by_density_of_states_microvolt_per_K": {"300 K": [-230, -74, -8, null], "600 K": [-316, -134, -14, null], "900 K": [-367, -177, -26, null]}, "seebeck_coefficient_by_axis_microvolt_per_K": {"best conducting": {"300 K": [-279, -110, -29, null], "600 K": [-369, -183, -61, null], "900 K": [-427, -237, -101, null]}, "second": {"300 K": [-280, -111, -30, null], "600 K": [-371, -185, -64, null], "900 K": [-430, -240, -105, null]}, "third": {"300 K": [-280, -111, -30, null], "600 K": [-370, -185, -66, null], "900 K": [-431, -241, -110, null]}}, "conductivity_over_relaxation_time_1e18_per_ohm_m_s": {"300 K": [0.14, 1.4, 11, null], "600 K": [0.14, 1.3, 10, null], "900 K": [0.13, 1.2, 9.9, null]}, "conductivity_over_relaxation_time_by_axis_1e18_per_ohm_m_s": {"best conducting": {"300 K": [0.15, 1.5, 11, null], "600 K": [0.14, 1.4, 11, null], "900 K": [0.13, 1.3, 10, null]}, "second": {"300 K": [0.14, 1.3, 11, null], "600 K": [0.13, 1.3, 10, null], "900 K": [0.12, 1.2, 9.9, null]}, "third": {"300 K": [0.14, 1.3, 10, null], "600 K": [0.13, 1.3, 10, null], "900 K": [0.12, 1.2, 9.8, null]}}, "fermi_level_above_the_conduction_band_bottom_eV": {"300 K": [-0.01, 0.08, 0.36, null], "600 K": [-0.09, 0.05, 0.34, null], "900 K": [-0.19, 0.01, 0.31, null]}, "conductivity_mass_in_electron_masses": {"300 K": [0.19, 0.2, 0.26, null], "600 K": [0.21, 0.21, 0.27, null], "900 K": [0.22, 0.23, 0.28, null]}, "seebeck_mass_in_electron_masses": {"300 K": [0.19, 0.19, 0.21, null], "600 K": [0.19, 0.19, 0.23, null], "900 K": [0.2, 0.21, 0.27, null]}, "highest_power_factor_over_relaxation_time_1e10_W_per_m_K2_s": {"300 K": 1.7, "600 K": 7.0, "900 K": 20}, "doping_at_that_power_factor_per_cm3": {"300 K": 7e+18, "600 K": 2e+20, "900 K": 3e+20}, "seebeck_coefficient_at_that_power_factor_microvolt_per_K": {"300 K": -132, "600 K": -61, "900 K": -97}, "with_a_coefficient_of_at_least_100_microvolt_per_K": {"highest_power_factor_over_relaxation_time_1e10_W_per_m_K2_s": {"600 K": 4.7, "900 K": 12}, "doping_at_that_power_factor_per_cm3": {"600 K": 2e+19, "900 K": 1e+20}, "seebeck_coefficient_at_that_power_factor_microvolt_per_K": {"600 K": -134, "900 K": -100}}, "gap_of_these_bands_eV": 1.93}, "structure": {"cell": {"a": 8.503, "b": 8.535, "c": 6.848, "beta": 125.71}, "sites": [["Ag", "4a", 0, 0.1505, 0], ["Al", "4a", 0.0387, 0.3913, 0.498], ["Te", "4a", 0.1625, 0.1333, 0.746], ["S", "4a", 0.1348, 0.3997, 0.2505]], "relaxed_in": "r²SCAN+rVV10", "starting_structure": "a calculated one from the Open Quantum Materials Database"}, "ground_state": {"method": "r²SCAN+rVV10", "program": "dft", "energy_above_hull_meV_per_atom": 61, "magnetic_order": "none"}, "notes_on_the_results": {"notes": ["The bands have a gap of 1.93 eV, against a gap of 1.98 eV without spin–orbit coupling.", "Within 0.3 eV of their bottom, the conduction bands have minima at Γ (one valley).", "A null Seebeck coefficient at one doping is where the Fermi level would lie over 0.5 eV beyond the gap, which wasn't calculated.", "The highest power factor is sought among the dopings of 10¹⁷ to 10²¹ per cm³ that give the coefficient the carriers' own sign, and leave the Fermi level within 0.5 eV of the gap. At 600 and 900 K it is still rising at one of those limits. At 600 and 900 K its coefficient is under 100 μV/K in size, so the carriers' own conduction of heat would leave a poor thermoelectric."]}, "run_times": {"this_property": ["r²SCAN single point, 2 runs (8 atoms): 5 s (48 k-points) and 12 s (200 k-points) on 4 vCPUs (AMD EPYC).", "r²SCAN single point with band energies, 2 runs (8 atoms, 48 k-points): 5 s (bands at 5 k-points) and 13 s (bands at 116 k-points) on 4 vCPUs (AMD EPYC).", "r²SCAN+SOC single point with band energies, 4 runs (8 atoms, 48 k-points): from 12 s (bands at 14 k-points) to 42 s (bands at 186 k-points) on 16 vCPUs (AMD EPYC), summing to 1.7 min.", "BoltzTraP2, band interpolation and Boltzmann transport (8 atoms, 12 bands, 356 irreducible k-points): 28 s on 4 vCPUs (AMD EPYC).", "BoltzTraP2, band interpolation and search for valleys (8 atoms, 12 bands, 356 irreducible k-points): 20 s on 4 vCPUs (AMD EPYC).", "Together these used 33 vCPU-minutes."]}}